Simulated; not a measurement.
{"formula": "Tl3YBi2S6", "space_group": "C2/m", "property": "band gap", "method": {"name": "HSE06, without phonons or spin–orbit coupling, but for the values that name the coupling", "program": "dft", "known_error": "In our tests on 56 compounds of Tl, Pb or Bi, HSE06 without spin–orbit coupling missed the measured gap by 0.5 eV on average, and was usually too wide."}, "notes": ["The change that spin–orbit coupling makes to the gap is from HSE06 made self-consistent with it.", "In our tests on 16 gaps under 4 eV, HSE06 with the coupling was 0.2 eV narrower than measured on average, and it can be 1 eV narrower in an ionic crystal.", "Coordinates of k are in the reciprocal axes of the conventional cell."], "structure": {"cell": {"a": 7.045, "b": 12.206, "c": 7.747, "beta": 107.63}, "sites": [["Tl", "2a", 0, 0, 0], ["Tl", "4g", 0, 0.3327, 0], ["Y", "2d", 0, 0.5, 0.5], ["Bi", "4h", 0, 0.1665, 0.5], ["S", "4i", 0.2437, 0, 0.7078], ["S", "8j", 0.2315, 0.3372, 0.7071]], "relaxed_in": "r²SCAN+rVV10", "starting_structure": "a calculated one from the Alexandria database"}, "values": {"band_gap_eV": 1.52, "gap_type": "indirect", "valence_top_at": "zone-boundary point k = (0, 0, 0.5)", "conduction_bottom_at": "zone-boundary point k = (0, 1, 0)", "least_direct_gap_eV": 1.96, "least_direct_gap_at": "zone-boundary point k = (0, 1, 0)", "band_gap_with_spin_orbit_eV": 1.16, "least_direct_gap_with_spin_orbit_eV": 1.57}, "ground_state": {"method": "r²SCAN+rVV10", "program": "dft", "energy_above_hull_meV_per_atom": 0, "band_gap_eV": 1.19, "band_gap_with_spin_orbit_eV": 0.86, "magnetic_order": "none"}, "run_times": {"this_property": ["HSE06 single point with band energies, 2 runs (12 atoms): 7 s (18 k-points, bands at 1 k-point) and 33 s (48 k-points, bands at 4 k-points) on 16 vCPUs (Intel Xeon).", "HSE06+SOC single point with band energies (12 atoms, 18 k-points, bands at 1 k-point): 1.8 min on 16 vCPUs (Intel Xeon).", "Together these used 39 vCPU-minutes."]}}